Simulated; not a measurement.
{"formula": "Ba5As2O2", "space_group": "Fmmm", "property": "refractive index and optical absorption", "method": {"name": "r²SCAN+rVV10 by independent particles, moved to HSE06's gap, without excitons, local fields, phonons or spin–orbit coupling", "program": "dft", "known_error": "In our tests on 54 crystals with direct gaps over 1.2 eV, it missed the refractive index measured below the gap by 3% on average, while Abbe numbers were about a quarter too high, and absorption near the edge was often only half the measured."}, "notes": ["The onsets share the error of HSE06's gap. In our tests on 150 semiconductors to which it gave 1 to 4 eV, HSE06 missed the measured gap by 0.3 eV on average, and was up to about 1 eV too narrow in ionic ones."], "caution": "Some of these results are doubtful; see the notes after them.", "structure": {"cell": {"a": 10.303, "b": 10.439, "c": 21.381}, "sites": [["Ba", "8f", 0.25, 0.25, 0.25], ["Ba", "8h", 0, 0.1749, 0], ["Ba", "8i", 0, 0, 0.2383], ["Ba", "16n", 0.2251, 0, 0.3911], ["As", "16m", 0, 0.2343, 0.3565], ["O", "8d", 0.25, 0, 0.25], ["O", "8g", 0.1747, 0, 0]], "relaxed_in": "r²SCAN+rVV10", "starting_structure": "a calculated one from the Alexandria database"}, "values": {"refractive_index_at_long_wavelengths": 2.58, "electronic_permittivity": 6.67, "refractive_index_at_589_nm": 2.88, "refractive_index_at_589_nm_by_polarisation": {"along a": 3.01, "along b": 2.98, "along c": 2.66}, "birefringence_at_long_wavelengths": 0.03, "birefringence_at_589_nm": 0.352, "abbe_number": null, "onset_of_direct_absorption_at_1_per_μm_eV": 1.46, "onset_above_band_gap_eV": 0.15, "onset_of_direct_absorption_at_10_per_μm_eV": 2.05, "direct_absorption_at_589_nm_per_μm": 10, "efficiency_of_an_ideal_solar_cell_0.5_μm_thick_by_direct_absorption_percent": 29.5}, "ground_state": {"method": "r²SCAN+rVV10", "program": "dft", "energy_above_hull_meV_per_atom": 31, "magnetic_order": "none"}, "notes_on_the_results": {"notes": ["Every transition is moved up by 0.39 eV, which makes the least direct gap 1.36 eV, as in HSE06. The band gap in HSE06 is 1.31 eV, and without phonons nothing is absorbed between the two.", "The transition across r²SCAN+rVV10's least direct gap, at Γ, is weak: its Kane energy 2|p|²/m is 0.77 eV, as a mean over polarisations (2.3 along a, 0.00 along b and 0.00 along c). The first transition at that point whose mean Kane energy is 1 eV or more lies 0.12 eV higher.", "Some polarisation reaches 1 per μm at 1.39 eV, and at 1.54 eV all of them do, a spread of 0.15 eV. By axis, it is first reached at 1.39 eV along a, 1.54 eV along b and 1.46 eV along c.", "Up to 8 eV, the mean ε₂, smoothed by 0.1 eV, has peaks of 6.2 at 3.1 eV and 6.7 at 4.0 eV.", "Light of 589 nm lies above the direct gap, so the index there is the real part of a complex one, which we haven't tested and which can change fast with the wavelength. The mean index rises by 0.0503 from 656 to 486 nm, for an Abbe number of 37.5, which doesn't count, since the crystal absorbs at or near those wavelengths.", "Sunlight (AM1.5G) offers 35.7 mA/cm² above the band gap of 1.31 eV, of which a film 500 nm thick on a mirror, with no reflection at its front, absorbs 31.7. With only the radiative loss of a perfect absorber with that gap, a film's efficiency would be 29.5%.", "The remaining notes are on the crystal's structure and ground state.", "Another structure of this formula, one from OQMD in space group Ima2, lies 10 meV per atom below the crystal.", "At its size, the gap in r²SCAN+rVV10 is typically 20 to 40% too narrow, by our tests, and can be under half the real one."]}, "run_times": {"this_property": ["HSE06 single point with band energies (18 atoms, 32 k-points, bands at 4 k-points): 30 s on 32 vCPUs (AMD EPYC).", "r²SCAN+rVV10 single point with independent-particle optics (18 atoms, 75 k-points, 242 bands, k·p interpolation between the k-points): 63 s on 16 vCPUs (AMD EPYC).", "r²SCAN+rVV10 single point with independent-particle optics (18 atoms, 75 k-points, 1 k-point for the optics, 80 empty bands): 31 s on 16 vCPUs (AMD EPYC).", "Together these used 41 vCPU-minutes."]}}